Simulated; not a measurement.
{"capacitor": "A film of polar (Pca2₁) Hf₀.₅Zr₀.₅O₂ (001), 8 cation planes thick, at the polar bulk's lattice, between Ti-ended TiN(111) electrodes, with Zr in place of all the outermost cations at the top face", "model": "It's a periodic stack at 0 K, which starts as one domain with abrupt, coherent interfaces, though the search may move their outermost anions. One slab of the electrode joins the film's top to the next image's bottom, which shorts the capacitor. The cell's area is 79.2 Å², each plane has 6 of the film's cations, and the electrodes are strained onto it. The alloy is one ordered arrangement, with the same composition in every layer, so its gap can differ from a random alloy's. Unless a change is named, the film starts stoichiometric, with each face ending in half of a plane of O, one for each outermost cation. Polarisation is counted from the cubic fluorite's, with every O kept between its two planes of cations.", "method": "Plane-wave PAW DFT in VASP 6.6.1 at 520 eV, with 2 irreducible k-points, Gaussian smearing of 0.15 eV and no spin. For each face the learned potential PET-MAD proposed structures, from a basin-hopping search of the registry and the outermost atoms' places, at one orientation of the electrode. Where it found several low ones, they were ranked by three DFT steps each, in a film of 6 cation planes whose middle was held as in the bulk. The whole stack's atoms and its third cell vector were then relaxed in r²SCAN+rVV10, with PET-MAD proposing the steps. Every other method is a single point on that structure. A barrier is the distance from the Fermi level to the film's band edge, extrapolated to its outermost cations along the straight line of the electrostatic potential at its middle's atoms, whose slope is the field. In a polar (001) fluorite that line is fitted with a tail from each face, which falls to 31% a plane, so its field is the one that the middle would have without the faces' distortions. r²SCAN+rVV10's edges are those of a crystal that repeats the film's middle, on a Γ-centred mesh and without spin–orbit coupling. Each other method's edges are those, moved by its difference from r²SCAN+rVV10 in the bulk. r²SCAN+rVV10, PBEsol, LDA and RPBE, whose gaps are too small, are each self-consistent in the whole stack, as is TASK, whose gap is wider. The values with HSE06's edges keep r²SCAN+rVV10's potential and Fermi level in the stack. The polarisation is the Berry phase of the crystal that repeats the middle, and the displacement field adds the electrons' response to the film's field, by PBEsol's optical permittivity. A layer's offset is null where it lacks a fifth or more of the bulk's anions. A contact is a pair within 1.2 times the sum of its covalent radii, and isn't a bond where anions lie between two metals.", "known_errors": "These ideal interfaces miss our marks against measured ones, which are rough, oxidised and full of defects. Our 52 barriers with HSE06's edges are a mean of 0.6 eV (28%) off, counting three that we couldn't calculate as wholly wrong, and their changes between electrodes 0.47 eV (94%), with 71% of signs right. In GaN the Fermi level always came out too near the valence band, by up to 1.2 eV. In our own tests, HSE06 in the whole stack differed from its edges alone by a mean of 0.15 eV, and by up to 0.7 (25%). An electrode twice as thick moved two stacks' barriers by up to 0.07 eV (3%), and Quantum ESPRESSO matched VASP's PBEsol barriers to a mean of 0.01 eV (under 1%). The barriers' changes on switching also miss our mark. Eight are a mean of 0.7 eV (130%) from measured ones, which is worse than guessing no change. SrRuO₃'s screening length on BaTiO₃ is 2.1 and 3.4 times two measured ones. An electrode twice as thick moved two stacks' changes by 0.05 eV (14 and 10%). The four built-in voltages that we checked against measurements were a mean of 1.3 V (about 190%) off, and two had the wrong sign. These energies have no measured values to be checked against. Faces of nearly the same energy can have very different barriers, and the search can miss a lower one. Between HfO₂, Hf₀.₅Zr₀.₅O₂ and ZrO₂ on one electrode, beyond the usual shift between those films, 30% of the barriers differed by over 0.25 eV (14% of their mean), and the worst by 2.5 eV, which can reverse the change on switching. So such a difference may come from the face that was found, and not from the film or electrode.", "numerical_checks": {"polarised_upwards": "The relaxation took 8 DFT points, and left a largest force of 0.032 eV/Å. With the faces' tails fitted, r²SCAN+rVV10's voltage across the film, as the top's barrier less the bottom's, is -0.50 V, where a plain line gives -0.53. A single point with spin ended with moments of up to 0.25 µB, on Ti, and an energy 0.080 eV a cell lower. A finer k-mesh moves PBEsol's barriers by up to 0.005 eV (0.1% of its gap), and the voltage across the film from -0.376 to -0.369 V (by 2%). Spin moves r²SCAN+rVV10's barriers by up to 0.063 eV (1.4% of its gap), and the voltage across the film from -0.502 to -0.438 V (by 13%).", "polarised_downwards": "The relaxation took 14 DFT points, and left a largest force of 0.042 eV/Å. With the faces' tails fitted, r²SCAN+rVV10's voltage across the film, as the top's barrier less the bottom's, is 0.59 V, where a plain line gives 0.37. A single point with spin ended with moments of up to 0.27 µB, on Ti, and an energy 0.093 eV a cell lower. A finer k-mesh moves PBEsol's barriers by up to 0.007 eV (0.2% of its gap), and the voltage across the film from 0.534 to 0.539 V (by 1%). Spin moves r²SCAN+rVV10's barriers by up to 0.040 eV (0.9% of its gap), and the voltage across the film from 0.589 to 0.556 V (by 6%)."}, "doubts": ["Some of these results are doubtful; see the notes after them."], "the_film's_bulk": {"lattice": "stress-free", "atoms_in_its_cell": 12, "that_cell's_r²SCAN+rVV10_edges_A": [5.245, 5.035, 5.057], "angles_deg": [90.0, 90.0, 90.0], "gaps_eV": {"r²SCAN+rVV10": 4.59, "PBEsol": 4.03, "LDA": 3.97, "RPBE": 4.14, "TASK": 5.33, "HSE06": 5.75}, "the_polar_phase's_r²SCAN+rVV10_polarisation_across_the_film_uC_per_cm2": 54.7, "its_PBEsol_optical_permittivity": 5.22}, "the_electrodes": {"crystal": "rock-salt TiN", "face": "Ti-ended TiN(111)", "r²SCAN+rVV10_bulk_a_b_c_A": [4.222, 4.222, 4.222], "principal_strains_to_fit_the_film_percent": [1.4, 1.2], "atomic_planes": 7, "atoms_in_its_first_plane": {"Ti": 10}}, "on_switching": {"about": "Each polarity has its own lowest interfaces, so these include any change in their bonding or registry, which a real electrode may not follow. The effective screening length is ε₀ times the barrier's change over the displacement field's, and is negative where that bonding outweighs the imperfect screening.", "the_bottom_electrode": {"electron_barrier_with_the_polarisation_pointing_away_less_towards_it_eV": {"r²SCAN+rVV10": 0.46, "PBEsol": 0.39, "LDA": 0.38, "RPBE": 0.42, "TASK": 0.55, "the_methods_agree_in_sign": "yes", "PBEsol_on_a_finer_k-mesh": 0.39, "r²SCAN+rVV10_with_spin": 0.4}, "r²SCAN+rVV10_effective_screening_length_A": 0.043}, "the_top_electrode": {"electron_barrier_with_the_polarisation_pointing_away_less_towards_it_eV": {"r²SCAN+rVV10": 0.63, "PBEsol": 0.52, "LDA": 0.51, "RPBE": 0.56, "TASK": 0.8, "the_methods_agree_in_sign": "yes", "PBEsol_on_a_finer_k-mesh": 0.52, "r²SCAN+rVV10_with_spin": 0.59}, "r²SCAN+rVV10_effective_screening_length_A": 0.059}, "built-in_voltage_as_the_top's_electron_barrier_less_the_bottom's_interpolated_to_no_displacement_field_V": {"r²SCAN+rVV10": 0.05, "PBEsol": 0.08, "LDA": 0.08, "RPBE": 0.07, "TASK": 0.0, "the_methods_agree_in_sign": "too close to tell"}, "mean_of_the_two_electron_barriers_upwards_less_downwards_eV": {"r²SCAN+rVV10": -0.09, "PBEsol": -0.06, "LDA": -0.06, "RPBE": -0.07, "TASK": -0.12, "the_methods_agree_in_sign": "yes"}, "energy_polarised_upwards_less_downwards_J_per_m2": {"r²SCAN+rVV10": 0.07, "PBEsol": 0.1, "LDA": 0.12, "RPBE": 0.06, "the_methods_agree_in_sign": "yes", "PBEsol_on_a_finer_k-mesh": 0.1, "r²SCAN+rVV10_with_spin": 0.07}, "r²SCAN+rVV10_voltage_on_the_top_electrode_that_would_make_both_equally_stable_to_first_order_V": -0.07}, "what_the_change_does": {"about": "These are against the same capacitor with no change. The changed face was searched afresh, so they include any change in its reconstruction or registry, which can outweigh a small change's own effect.", "without_the_change": "It stays polar, with 90% of the bulk's polarisation across its middle, though at a face it became distorted.", "polarised_upwards": {"outcome": "It stays polar, with 90% of the bulk's polarisation across its middle.", "shift_of_the_top's_electron_barrier_eV": {"r²SCAN+rVV10": -0.05, "PBEsol": 0.01, "LDA": 0.01, "RPBE": -0.01, "TASK": -0.13, "the_methods_agree_in_sign": "too close to tell"}}, "polarised_downwards": {"outcome": "It stays polar, with 89% of the bulk's polarisation across its middle, though at a face it became distorted.", "shift_of_the_top's_electron_barrier_eV": {"r²SCAN+rVV10": 0.05, "PBEsol": 0.05, "LDA": 0.05, "RPBE": 0.06, "TASK": 0.03, "the_methods_agree_in_sign": "too close to tell"}}}, "polarised_upwards": {"outcome": "It stays polar, with 90% of the bulk's polarisation across its middle.", "between_the_outermost_cation_planes_A": 17.52, "barriers_at_the_bottom_and_top_eV": {"HSE06's edges on r²SCAN+rVV10's line-up": {"for_electrons": [1.27, 0.77], "for_holes": [4.48, 4.99]}, "r²SCAN+rVV10": {"for_electrons": [0.85, 0.34], "for_holes": [3.75, 4.25]}, "PBEsol": {"for_electrons": [0.7, 0.32], "for_holes": [3.33, 3.71]}, "LDA": {"for_electrons": [0.67, 0.31], "for_holes": [3.31, 3.67]}, "RPBE": {"for_electrons": [0.73, 0.32], "for_holes": [3.41, 3.83]}, "TASK": {"for_electrons": [1.06, 0.38], "for_holes": [4.27, 4.95]}, "PBEsol_on_a_finer_k-mesh": {"for_electrons": [0.69, 0.32], "for_holes": [3.34, 3.7]}, "r²SCAN+rVV10_with_spin": {"for_electrons": [0.78, 0.35], "for_holes": [3.81, 4.25]}}, "upward_field_in_the_film_MV_per_cm": {"r²SCAN+rVV10": -2.9, "PBEsol": -2.1, "LDA": -2.1, "RPBE": -2.4, "TASK": -3.9}, "r²SCAN+rVV10_in_the_middle": {"upward_polarisation_of_its_structure_at_no_field_uC_per_cm2": 49.1, "upward_displacement_field_uC_per_cm2": 47.8, "strain_across_the_film_percent": 0.1}, "r²SCAN+rVV10_cation_planes_from_the_bottom": {"height_A": [0.0, 2.49, 5.03, 7.56, 10.09, 12.62, 15.18, 17.52], "cations'_offset_above_their_layer's_anions_A": [null, 0.25, 0.26, 0.26, 0.26, 0.26, 0.25, null], "that_offset_in_the_bulk_A": [0.29, 0.29, 0.29, 0.29, 0.29, 0.29, 0.29, 0.29], "states_at_the_Fermi_level_per_eV_and_cation": [0.24, 0.015, 0.0023, 0.00043, 0.0015, 0.016, 0.074, 0.4], "nearest_phase_of_each_pair_of_neighbouring_layers": ["polar upwards", "polar upwards", "polar upwards", "polar upwards", "polar upwards", "polar upwards", "polar upwards, but distorted"], "cations'_mean_Bader_charge_e": [2.19, 2.67, 2.67, 2.67, 2.67, 2.66, 2.63, 1.88]}, "r²SCAN+rVV10_interfaces": {"bottom": {"outermost_cations_to_the_electrode's_first_plane_A": 2.77, "that_plane's_buckling_A": 0.16, "outermost_non-metals'_heights_beyond_those_cations_A": {"O": [1.38, 1.43, 1.49, 1.49, 1.65, 1.67]}, "contacts_from_the_film_to_the_electrode": [{"pair": "O–Ti", "per_nm2": 22.7, "shortest_and_mean_A": [2.07, 2.16]}, {"pair": "Zr–Ti", "per_nm2": 13.9, "shortest_and_mean_A": [2.89, 3.46]}, {"pair": "Hf–Ti", "per_nm2": 12.6, "shortest_and_mean_A": [2.92, 3.39]}], "Bader_charge_of_the_electrode's_nearer_half_e_per_nm2": 6.05, "outermost_non-metals'_mean_Bader_charges_e": {"O": -1.4}, "search": "PET-MAD relaxed 192 structures, and DFT tried 4. In J/m² over the chosen one they had 0.05, 0.00, 0.08, 0.08 in r²SCAN+rVV10, roughly, and -0.01, 0.00, 0.02, 0.09 on PET-MAD."}, "top": {"outermost_cations_to_the_electrode's_first_plane_A": 2.58, "that_plane's_buckling_A": 0.29, "outermost_non-metals'_heights_beyond_those_cations_A": {"O": [1.27, 1.27, 1.28, 1.3, 1.5, 1.5]}, "contacts_from_the_film_to_the_electrode": [{"pair": "O–Ti", "per_nm2": 22.7, "shortest_and_mean_A": [2.01, 2.16]}, {"pair": "Zr–Ti", "per_nm2": 24.0, "shortest_and_mean_A": [2.72, 3.23]}], "the_film_is_reconstructed_here": "Its atoms under the outermost cations lie up to 0.7 Å from the bulk's sites.", "Bader_charge_of_the_electrode's_nearer_half_e_per_nm2": 5.73, "outermost_non-metals'_mean_Bader_charges_e": {"O": -1.42}, "search": "PET-MAD relaxed 192 structures, and DFT tried 4. In J/m² over the chosen one they had 0.00, 0.03, 0.08, 0.06 in r²SCAN+rVV10, roughly, and 0.00, 0.03, 0.06, 0.46 on PET-MAD."}}, "r²SCAN+rVV10_structure": {"formula": "O96Hf21Zr27Ti40N30", "cell_A": [[5.245, 0.0, 0.0], [0.005, 15.105, 0.0], [-1.409, -6.573, 29.974]], "only_these_atoms_are_printed": "those from 0.7 Å inside the outermost cations' planes to 3.7 Å outside", "atoms_x_y_z_A": "Ti 3.42 12.01 -2.86; Ti 0.79 10.50 -2.84; Ti 0.74 13.54 -2.82; Ti 3.28 15.03 -2.77; Ti 0.76 4.49 -2.77; Ti 3.40 2.90 -2.75; Ti 0.68 1.46 -2.74; Ti 3.32 9.00 -2.72; Ti 3.36 5.97 -2.72; Ti 0.76 7.48 -2.70; O 1.70 12.04 -1.67; O 4.32 10.59 -1.65; O 4.23 1.30 -1.49; O 1.45 14.97 -1.49; O 4.12 13.55 -1.43; O 1.45 9.07 -1.38; Hf 5.10 15.00 -0.06; Zr 2.56 2.43 -0.03; Zr 2.53 7.50 -0.03; Hf 5.18 4.92 0.00; Hf 5.21 9.86 0.04; Zr 2.60 12.53 0.08; Zr 2.53 0.18 17.50; Zr 5.15 12.20 17.50; Zr 5.16 2.32 17.51; Zr 2.51 10.03 17.53; Zr 4.94 7.42 17.54; Zr 2.34 4.89 17.54; O 0.93 0.77 18.79; O 3.55 11.60 18.79; O 3.87 5.64 18.80; O 1.23 6.75 18.82; O 0.98 13.09 19.02; O 3.60 14.40 19.02; Ti 1.95 2.44 19.92; Ti 4.56 9.95 19.95; Ti 4.53 0.89 20.08; Ti 1.91 11.49 20.08; Ti 4.61 3.96 20.09; Ti 1.98 8.43 20.09; Ti 2.05 5.48 20.20; Ti 4.68 6.92 20.20; Ti 1.85 14.46 20.21; Ti 4.47 13.03 20.21; N 2.87 3.91 21.20; N 0.23 2.42 21.20; N 2.79 0.92 21.21; N 2.84 9.97 21.21; N 0.24 8.48 21.21; N 0.17 11.47 21.21"}}, "polarised_downwards": {"outcome": "It stays polar, with 89% of the bulk's polarisation across its middle, though at a face it became distorted.", "between_the_outermost_cation_planes_A": 17.46, "barriers_at_the_bottom_and_top_eV": {"HSE06's edges on r²SCAN+rVV10's line-up": {"for_electrons": [0.81, 1.4], "for_holes": [4.93, 4.34]}, "r²SCAN+rVV10": {"for_electrons": [0.39, 0.98], "for_holes": [4.19, 3.6]}, "PBEsol": {"for_electrons": [0.3, 0.84], "for_holes": [3.71, 3.17]}, "LDA": {"for_electrons": [0.29, 0.81], "for_holes": [3.67, 3.14]}, "RPBE": {"for_electrons": [0.32, 0.88], "for_holes": [3.81, 3.24]}, "TASK": {"for_electrons": [0.51, 1.18], "for_holes": [4.8, 4.13]}, "PBEsol_on_a_finer_k-mesh": {"for_electrons": [0.31, 0.84], "for_holes": [3.7, 3.17]}, "r²SCAN+rVV10_with_spin": {"for_electrons": [0.38, 0.94], "for_holes": [4.2, 3.64]}}, "upward_field_in_the_film_MV_per_cm": {"r²SCAN+rVV10": 3.4, "PBEsol": 3.1, "LDA": 3.0, "RPBE": 3.2, "TASK": 3.8}, "r²SCAN+rVV10_in_the_middle": {"upward_polarisation_of_its_structure_at_no_field_uC_per_cm2": -49.0, "upward_displacement_field_uC_per_cm2": -47.4, "strain_across_the_film_percent": 0.2}, "r²SCAN+rVV10_cation_planes_from_the_bottom": {"height_A": [0.0, 2.31, 4.82, 7.36, 9.89, 12.42, 14.96, 17.46], "cations'_offset_above_their_layer's_anions_A": [null, -0.17, -0.26, -0.26, -0.26, -0.26, -0.25, null], "that_offset_in_the_bulk_A": [-0.29, -0.29, -0.29, -0.29, -0.29, -0.29, -0.29, -0.29], "states_at_the_Fermi_level_per_eV_and_cation": [0.33, 0.062, 0.014, 0.0012, 0.00031, 0.0018, 0.016, 0.2], "nearest_phase_of_each_pair_of_neighbouring_layers": ["distorted", "polar downwards", "polar downwards", "polar downwards", "polar downwards", "polar downwards", "polar downwards"], "cations'_mean_Bader_charge_e": [1.96, 2.54, 2.64, 2.67, 2.67, 2.67, 2.66, 2.23]}, "r²SCAN+rVV10_interfaces": {"bottom": {"outermost_cations_to_the_electrode's_first_plane_A": 2.63, "that_plane's_buckling_A": 0.2, "outermost_non-metals'_heights_beyond_those_cations_A": {"O": [1.26, 1.26, 1.28, 1.28, 1.42, 1.53]}, "contacts_from_the_film_to_the_electrode": [{"pair": "O–Ti", "per_nm2": 22.7, "shortest_and_mean_A": [2.09, 2.18]}, {"pair": "Hf–Ti", "per_nm2": 12.6, "shortest_and_mean_A": [2.86, 3.27]}, {"pair": "Zr–Ti", "per_nm2": 12.6, "shortest_and_mean_A": [2.87, 3.3]}], "the_film_is_reconstructed_here": "Its atoms under the outermost cations lie up to 0.9 Å from the bulk's sites.", "Bader_charge_of_the_electrode's_nearer_half_e_per_nm2": 5.88, "outermost_non-metals'_mean_Bader_charges_e": {"O": -1.42}, "search": "PET-MAD relaxed 192 structures, and DFT tried 4. In J/m² over the chosen one they had 0.00, 0.08, 0.08, 0.11 in r²SCAN+rVV10, roughly, and 0.00, 0.01, 0.04, 0.08 on PET-MAD."}, "top": {"outermost_cations_to_the_electrode's_first_plane_A": 2.77, "that_plane's_buckling_A": 0.17, "outermost_non-metals'_heights_beyond_those_cations_A": {"O": [1.42, 1.43, 1.47, 1.49, 1.64, 1.67]}, "contacts_from_the_film_to_the_electrode": [{"pair": "O–Ti", "per_nm2": 22.7, "shortest_and_mean_A": [2.09, 2.15]}, {"pair": "Zr–Ti", "per_nm2": 26.5, "shortest_and_mean_A": [2.89, 3.43]}], "Bader_charge_of_the_electrode's_nearer_half_e_per_nm2": 5.93, "outermost_non-metals'_mean_Bader_charges_e": {"O": -1.42}, "search": "PET-MAD relaxed 192 structures, and DFT tried 4. In J/m² over the chosen one they had 0.05, 0.00, 0.01, 0.09 in r²SCAN+rVV10, roughly, and -0.02, 0.00, 0.00, 0.08 on PET-MAD."}}, "r²SCAN+rVV10_structure": {"formula": "O96Zr27Hf21Ti40N30", "cell_A": [[5.245, 0.0, 0.0], [0.005, 15.105, 0.0], [-1.668, -6.929, 29.955]], "only_these_atoms_are_printed": "those from 0.7 Å inside the outermost cations' planes to 3.7 Å outside", "atoms_x_y_z_A": "N 0.10 9.00 -3.70; Ti 3.63 15.07 -2.73; Ti 0.98 1.47 -2.69; Ti 1.01 13.54 -2.66; Ti 1.01 7.51 -2.66; Ti 3.55 2.99 -2.65; Ti 3.66 5.94 -2.64; Ti 0.93 4.53 -2.59; Ti 3.61 8.97 -2.58; Ti 3.50 12.02 -2.57; Ti 0.96 10.52 -2.53; O 1.88 15.07 -1.53; O 4.45 1.48 -1.42; O 4.35 13.75 -1.28; O 1.78 3.07 -1.28; O 1.82 12.05 -1.26; O 4.43 4.32 -1.26; Zr 2.65 4.99 -0.13; Zr 2.66 10.10 -0.04; Hf 0.11 12.43 -0.02; Hf 0.12 2.74 -0.01; Hf 0.02 7.73 0.02; Zr 3.01 15.02 0.17; Zr 0.02 10.11 17.39; Zr 2.70 7.44 17.41; Zr 0.07 0.06 17.46; Zr 0.18 5.05 17.50; Zr 2.72 2.57 17.50; Zr 2.74 12.55 17.51; O 1.18 6.64 18.88; O 3.80 11.12 18.89; O 1.03 3.63 18.93; O 1.17 12.55 18.95; O 3.62 8.20 19.10; O 0.98 9.63 19.13; Ti 4.66 12.68 20.15; Ti 1.91 14.14 20.20; Ti 1.96 5.06 20.20; Ti 4.61 3.56 20.20; Ti 4.60 6.63 20.21; Ti 1.88 2.13 20.23; Ti 4.51 0.55 20.26; Ti 1.95 11.13 20.27; Ti 1.89 8.09 20.29; Ti 4.50 9.65 20.32"}}, "notes_on_the_results": {"doubts": ["With the film polarised upwards, in LDA a band edge at a face is within 0.3 eV of the Fermi level or past it, which may pin that method there.", "With the film polarised upwards, the top face's electron barrier hardly rises from PBEsol to r²SCAN+rVV10, though the gap does, so electrons in the film probably pin it, and its value with HSE06's edges may be too high."]}, "run_times": ["r²SCAN+rVV10 relaxation of the film's bulk crystal in VASP (12 atoms): 974 s on 32 vCPUs (AMD EPYC).", "r²SCAN+rVV10, PBEsol, LDA, RPBE, TASK band edges of the film's bulk crystal in VASP (12 atoms): 110 s on 32 vCPUs (AMD EPYC).", "HSE06 band edges of the film's bulk crystal in VASP (12 atoms): 2,856 s on 32 vCPUs (AMD EPYC).", "r²SCAN+rVV10 Berry phases and PBEsol optical permittivity of the film's bulk crystal in VASP (12 atoms): 1,084 s on 32 vCPUs (AMD EPYC).", "r²SCAN+rVV10 relaxation of an electrode's bulk crystal in VASP (8 atoms): 752 s on 16 vCPUs (AMD EPYC).", "search for an interface's structure with the learned potential PET-MAD, 4 runs (142 atoms): 653 to 835 s each on 32 vCPUs (AMD EPYC).", "first relaxation of a capacitor with the learned potential PET-MAD, 18 runs (178 to 214 atoms): 13 to 47 s each on 8 vCPUs (AMD EPYC, Intel Xeon).", "r²SCAN+rVV10 relaxation of a capacitor in VASP, with steps from PET-MAD, 20 runs (178 to 214 atoms): 2,985 to 9,263 s each on 32 vCPUs (AMD EPYC, Intel Xeon).", "r²SCAN+rVV10 single point of a capacitor in VASP, with Bader charges by critic2, 3 runs (214 atoms): 1,949 to 3,052 s each on 32 vCPUs (AMD EPYC, Intel Xeon).", "PBEsol, LDA, RPBE single points of a capacitor in VASP, 3 runs (214 atoms): 2,582 to 3,153 s each on 32 vCPUs (AMD EPYC, Intel Xeon).", "PBEsol single point of a capacitor in VASP, 3 runs (214 atoms): 1,979 to 3,723 s each on 32 vCPUs (AMD EPYC).", "r²SCAN+rVV10 single point of a capacitor with spin in VASP, 3 runs (214 atoms): 3,532 to 7,662 s each on 32 vCPUs (AMD EPYC).", "TASK single point of a capacitor in VASP, 3 runs (214 atoms): 1,836 to 2,245 s each on 32 vCPUs (AMD EPYC).", "r²SCAN+rVV10 band edges and Berry phase of a crystal that repeats the film's middle in VASP, 3 runs (12 atoms): 74 to 95 s each on 32 vCPUs (AMD EPYC)."]}